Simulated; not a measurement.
{"formula": "Na4In3AlS8", "space_group": "R-3m", "property": "relaxed structure and formation energy", "method": {"name": "r²SCAN", "program": "dft", "known_error": "On compounds other than oxides and halides in our tests, it missed measured formation enthalpies by 0.06 eV per atom and volumes by 1.6% on average. Its competing phases and elements may have used any of our builds. Put on one zero, their energies agreed within 0.13 meV per atom in nine of ten, but about one magnetic run in fifty ended in another state."}, "notes": ["A learned potential took the relaxation's first steps, and DFT finished it. No distortion of lower symmetry was looked for, except any that an order of spins or orbitals brings, so the crystal may be unstable against one.", "The hull is built from a list of measured and predicted phases of these elements, in the same method. Most of those were relaxed by a learned potential and then loosely by DFT, which in a few left the potential's cell as it was.", "A label such as Na1 counts that element's sites, in the structure's order.", "Our list of phases has no other structure of this formula, so none was compared.", "The gap in r²SCAN is typically 20 to 30% too narrow, by our tests."], "caution": "Some of these results are doubtful; see the notes after them.", "values": {"formation_energy_eV_per_atom": -1.159, "energy_above_hull_meV_per_atom": 26, "cohesive_energy_eV_per_atom": 3.58, "band_gap_eV": 2.24, "density_g_per_cm3": 3.69, "volume_Å3_per_atom": 20.26, "magnetic_order": "none", "dimensions_of_bonding": 3, "is_polar": false, "nearest_neighbours_Å": {"Al–S": 2.5, "In–S": 2.62, "Na–S": 2.84}, "neighbours": {"Na1": "6 S at 2.97 Å [NaS₆ octahedron, angles 84 to 96°]", "Na2": "6 S (4 at 2.84 and 2 at 2.85 Å) [NaS₆ octahedron, angles 78 to 102°]", "In": "6 S (2 at 2.62 and 4 at 2.64 Å) [InS₆ octahedron, angles 83 to 97°]", "Al": "6 S at 2.50 Å [AlS₆ octahedron]", "S1": "3 In at 2.62 Å and 3 Na at 2.85 Å", "S2": "1 Al at 2.50 Å, 2 In at 2.64 Å and 3 Na (2 at 2.84 and 1 at 2.97 Å)"}, "shortest_distances_of_other_pairs_Å": {"Na–Na": 3.76, "In–In": 3.76, "In–Al": 3.76, "Na–In": 3.96, "Na–Al": 3.96}, "lowest_mixture_of_other_formulas": [{"formula": "NaInS2", "space_group": "R-3m", "share_of_atoms": 0.75, "formation_energy_eV_per_atom": -1.107, "structure_is_from": "the Materials Project"}, {"formula": "NaAlS2", "space_group": "I-42d", "share_of_atoms": 0.25, "formation_energy_eV_per_atom": -1.421, "structure_is_from": "OQMD"}], "energy_above_that_mixture_meV_per_atom": 26}, "structure": {"cell": {"a": 7.523, "c": 19.838}, "sites": [["Na", "3a", 0, 0, 0], ["Na", "9e", 0.5, 0, 0], ["In", "9d", 0.5, 0, 0.5], ["Al", "3b", 0, 0, 0.5], ["S", "6c", 0, 0, 0.2403], ["S", "18h", 0.1583, 0.8417, 0.5711]], "relaxed_in": "r²SCAN", "before_relaxation": {"source": "a calculated one from the Alexandria database", "space_group": "R-3m", "cell": {"a": 7.574, "c": 20.046}, "sites": [["Na", "3a", 0, 0, 0], ["Na", "9e", 0.5, 0, 0], ["In", "9d", 0.5, 0, 0.5], ["Al", "3b", 0, 0, 0.5], ["S", "6c", 0, 0, 0.2401], ["S", "18h", 0.1577, 0.8423, 0.5708]]}}, "notes_on_the_results": {"notes": ["Through its 6 S, Na1 shares edges with 6 Na and 6 In, and corners with 6 Al. Through its 6 S, Na2 shares edges with 6 Na, 4 In and 2 Al, and corners with 6 In. Through its 6 S, In shares edges with 6 Na, 4 In and 2 Al, and corners with 6 Na. Through its 6 S, Al shares edges with 6 Na and 6 In, and corners with 6 Na.", "The formation energy is relative to bcc Na, tetragonal In, fcc Al and orthorhombic S₈.", "No moments survive from a start with parallel spins.", "Whether the band gap is direct is left open, since the calculated cell is nearly 4 copies of a smaller one, whose bands it folds together."]}, "run_times": {"relaxation_and_ground_state": ["The learned potential PET-MAD, first guess at the structure, which DFT may not use (16 atoms): 9 s on 4 vCPUs (AMD EPYC).", "r²SCAN single point, 2 runs (16 atoms): 12 s (3×3×3 k-mesh, spin-polarised) and 15 s (5×5×5 k-mesh) on 4 vCPUs (Intel Xeon).", "r²SCAN relaxation (16 atoms, 3×3×3 k-mesh, 5 steps): 16 s on 4 vCPUs (Intel Xeon).", "r²SCAN single point with band energies, 3 runs (16 atoms, 3×3×3 k-mesh): from 9 s (bands at 14 k-points) to 19 s (bands at 40 k-points) on 4 vCPUs (Intel Xeon), summing to 40 s.", "Together these used 6.1 vCPU-minutes."]}}